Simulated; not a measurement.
{"formula": "HfAl2", "space_group": "P6_3/mmc", "property": "vacancy", "of": {"defect": "Al vacancy", "site": ["Al", "2a", 0, 0, 0], "charge": 0}, "method": {"name": "r²SCAN supercell, relaxed in a fixed cell", "program": "dft", "known_error": "In 25 pure metals the vacancy's energy was 0.3 eV from the measured one on average and up to 1.1 eV off; no alloy or metallic compound was checked, and of magnetic compounds only two oxides, whose O vacancies were 0.3 and 0.9 eV too high."}, "notes": ["It is in a supercell of 48 atoms that repeats every 10.1 Å.", "Its cell was run without spin, so no moment was looked for.", "In the compound the chemical potential of Al is at most its element's, and wherever it is lower, the vacancy costs less by as much.", "An element's sites are numbered in the order in which the structure lists them.", "The values leave out spin–orbit coupling."], "caution": "The crystal's structure or ground state is in some doubt; see the notes after the results.", "values": {"formation_energy_with_its_atom_put_in_its_element_eV": 1.76, "the_same_with_no_atom_moved_eV": 2.29, "element_as": "fcc Al (space group Fm-3m)", "change_of_net_moment_muB": null}, "structure": {"cell": {"a": 5.232, "c": 8.645}, "sites": [["Hf", "4f", "1/3", "2/3", 0.0643], ["Al", "2a", 0, 0, 0], ["Al", "6h", 0.8292, 0.6584, 0.25]], "relaxed_in": "r²SCAN", "starting_structure": "a calculated one from the Materials Project"}, "ground_state": {"method": "r²SCAN", "program": "dft", "energy_above_hull_meV_per_atom": 0, "magnetic_order": "none"}, "notes_on_the_results": {"notes": ["Of the sites that DFT relaxed, the cheapest is Al1.", "Relaxing moves the nearest atoms: 6 Al by 0.20 Å inwards; 6 Hf by 0.06 Å outwards.", "A learned potential (PET-OMat) gave DFT its first guesses, and found no other low minimum by pushing the atoms around this vacancy. Also relaxed: Al2, 0.13 eV higher (its largest move is Al's 0.26 Å).", "The remaining notes are on the crystal's structure and ground state.", "Learned potentials relaxed some other structures of this formula and put them higher, and DFT didn't calculate them, so one may still be lower."]}, "run_times": {"this_property": ["The learned potential PET-OMat, relaxations of a supercell with a vacancy (47 atoms, 2 defect positions): 32 s on 16 vCPUs (AMD EPYC).", "r²SCAN relaxation in a fixed cell, 3 runs (3×3×3 k-mesh, 4 steps): from 13 s to 28 s (both of those: 47 atoms) on 16 vCPUs (AMD EPYC), summing to 65 s.", "r²SCAN single point, 2 runs (12 atoms): 11 s (108 k-points) and 39 s (864 k-points) on 4 vCPUs (AMD EPYC).", "r²SCAN single point, 4 runs (47 atoms): from 17 s (3×3×3 k-mesh) to 99 s (6×6×6 k-mesh) on 16 vCPUs (AMD EPYC), summing to 3.6 min.", "Together these used 86 vCPU-minutes.", "Its runs, timed or not, include those on the perfect crystal, but not any shared ones behind its element's energy."]}}